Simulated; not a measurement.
{"title": "an adsorbed ReO₂ taking O from the terrace, and leaving as ReO₃, on Re(0001) with 9 O on the cell's terrace", "sort": "a metal adatom's uptake of a ligand, and its desorption", "process": "chemical etching, by neutral molecules or atoms in a vacuum, with no ions, light or solvent", "equation": "*ReO₂ + *O → ReO₃(g)", "notation": "A star marks an atom or group that is bound to the metal, and (g) one molecule in the gas. The adatom is written with every ligand that touches it, whether or not that also touches the terrace.", "surface": "Re(0001), with one Re adatom as *ReO₂, and 9 further O on the terrace in each cell (8.6 per nm²). A learned potential relaxed 240 arrangements, and DFT 3 of the lowest that have just those ligands on the adatom, a further O near it and a whole terrace. The lowest that kept those ligands and the terrace in DFT began the search for paths. But the energies count from a form that r²SCAN+rVV10 puts about 0.10 eV lower. It came from a later check, which compared the minima that DFT had already met with any new ones that a learned potential proposed and DFT relaxed, with the further O at any distance. Another may be lower still.", "series": [{"series": "A metal's adatom takes a ligand from the terrace and desorbs (the element that it takes: O; the atoms of that element that it already has: 2; its other ligands, which are O atoms: 0; the atoms of that element on the cell's terrace: 9)", "what_changes": "the metal and its face", "here": "Re on Re(0001)"}, {"series": "A metal's adatom takes a ligand from the terrace and desorbs (the metal and its face: Re on Re(0001); the element that it takes: O; its other ligands, which are O atoms: 0; the atoms of that element on the cell's terrace: 9)", "what_changes": "the atoms of that element that it already has", "here": 2}, {"series": "A metal's adatom takes a ligand from the terrace and desorbs (the metal and its face: Re on Re(0001); the element that it takes: O; the atoms of that element that it already has: 2; its other ligands, which are O atoms: 0)", "what_changes": "the atoms of that element on the cell's terrace", "here": 9}], "method": {"slab": "The slab was cut from the bulk crystal, with 4 atomic layers. The lowest 2 are held at the bulk's places. For this record DFT relaxed all but the 32 held atoms of the slab's 76 (Re₆₅O₁₁), in a periodic cell of 11.01 by 11.01 Å at 120° (1.05 nm²) that is 22.5 Å high.", "dft": "Plane-wave PAW DFT, with a cutoff of 540 eV (around which the plane waves fade out), a 3×3 mesh of k-points centred on Γ, Gaussian smearing of 0.2 eV and a dipole correction. Each gas is one molecule in a box, at the same cutoff. Structures were converged on r²SCAN+rVV10's own forces, to 0.03 eV/Å unless a doubt says otherwise, by our optimiser, in which a learned potential only chooses the next point. Each energy is then a single point with a search for lower electronic states, magnetic ones included. The values in rev-vdW-DF2 and RPBE are such single points on r²SCAN+rVV10's structures, and not those methods' own minima or saddles. RPBE has no dispersion term, so can put a state that dispersion binds, as it does a large adsorbed molecule, far too high.", "search": "Paths were searched with the potential PET-MAD (PET-MAD-S 1.6, learned from r²SCAN without spin), with D3(BJ) added. From 6 choices of reacting atoms it relaxed 411 poses with the bonds half made, tried to climb from 52 of them to saddles, and drove the bonds from 40 other starts, and found 87 paths, repeats included. The choices were of these sorts: with O pulled along the terrace; with O pulled off the terrace. 6 of the lowest paths were then tried in DFT. The record gives the lowest, preferring those without side reactions. Each saddle has a negative curvature in DFT, and was followed down on both sides. A lower path, or another reaction altogether, may exist. Beside those counts, a second search from 69 new starts, with another learned potential, offered DFT one further path. A further search with the first potential set a terrace's O down all around the group, and pulled it in from 6 places where it came to rest. That gave no path, or none that looked clearly better, for DFT to follow. The path leaves out a move of over 1 Å on the terrace. So a learned potential tried 171 hops, turns and uptakes, in search of a whole route, with any minima that the terrace's symmetry or an exchange of like atoms relates taken as one. DFT sized 1 route, by a few steps of relaxation at new minima, and across the proposed modes of new saddles.", "zero_point_terms": "They are harmonic, from the vibrations of 9 atoms at and around the reacting bonds, with all the others held.", "warnings": "The optimiser's points go through the program's interface for dynamics, which can warn of a trajectory's energy whenever the search jumps to an unrelated structure. A real change of electronic state at a given structure shows against its single point, and is then listed as a doubt."}, "known_errors": ["This sort of step hasn't been checked against measurements. In a related check of 14 measured bonds of H, O, Cl and I atoms to metals, r²SCAN+rVV10 overbound by a mean 12% (28% in the four with a halogen), where RPBE erred by 5%.", "In 25 such steps whose site and path were searched again, from other seeds and harder, the barrier moved by a mean 0.09 eV (16%). It fell by 0.1 to 0.2 eV in four, and rose by 0.1 to 0.5 eV in six. ", "Energies are electronic ones, extrapolated to no smearing, with no zero-point, thermal or entropy terms and no spin–orbit coupling. They hold for this slab and coverage, and the slab's size wasn't varied for this case.", "The adatom stands for one that a step edge, an ion or earlier etching has supplied, and the cost of making it isn't included. Real metals often etch through a thicker reacted layer, or as dimers and trimers, which weren't calculated."], "doubts": ["The leaving molecule has an open shell, for which semilocal DFT without spin–orbit coupling is less sure. That bears only on the energies to the gas."], "reacting_bonds": {"mechanism_searched": "The adatom binds one more O, which may also stay bound to the terrace. The path ends at the adsorbed ReO₃, if that has a minimum, and the desorption is then given only as an energy.", "bonds_to_form": ["Re65–O70"], "bonds_free_to_break_or_stay": ["Re63–O70", "Re62–O70"]}, "outcome": "One saddle was found on the path. The step's largest rise is from the surface before the step to the products apart. The barrier counts from before a move of 2.7 Å to the path's start, whose own saddle wasn't located. At the path's end the new ligand is on 1 terrace atom.", "values": [{"quantity": "barrier", "definition": "The energy of the saddle less that of the surface before the step. The path itself starts 0.78 eV above the latter, and no saddle between those two was converged.", "eV": {"r²SCAN+rVV10": 1.43, "rev-vdW-DF2": 1.29, "RPBE": 1.27}, "agreement": "The slab's 2 methods with dispersion span 0.14 eV, or 10% of r²SCAN+rVV10's value.", "zero_point_term_to_add_eV": {"r²SCAN+rVV10": -0.03}}, {"quantity": "reverse barrier", "definition": "The energy of the saddle less that of the path's end.", "eV": {"r²SCAN+rVV10": 0.49, "rev-vdW-DF2": 0.47, "RPBE": 0.67}, "agreement": "The slab's 2 methods with dispersion span 0.02 eV, or 4% of r²SCAN+rVV10's value.", "zero_point_term_to_add_eV": {"r²SCAN+rVV10": -0.02}}, {"quantity": "largest rise", "definition": "Each method's own largest rise from one state to a later one, between the reactants and the products, among the states that it calculated. In r²SCAN+rVV10 it's from the surface before the step to the products apart.", "eV": {"r²SCAN+rVV10": 4.5, "rev-vdW-DF2": 3.95, "RPBE": 2.49}, "agreement": "The slab's 2 methods with dispersion span 0.55 eV, or 12% of r²SCAN+rVV10's value.", "zero_point_term_to_add_eV": {"r²SCAN+rVV10": -0.03}}, {"quantity": "reaction energy", "definition": "The energy of the products apart less that of the surface before the step. It's negative where the step releases energy. The surface after is the lowest of 4 relaxed forms.", "eV": {"r²SCAN+rVV10": 4.5, "rev-vdW-DF2": 3.95, "RPBE": 2.49}, "agreement": "The slab's 2 methods with dispersion agree on the sign, and span 0.55 eV, or 12% of r²SCAN+rVV10's value. RPBE, without dispersion, has the same sign as r²SCAN+rVV10.", "zero_point_term_to_add_eV": {"r²SCAN+rVV10": -0.03}}, {"quantity": "reaction energy before anything leaves", "definition": "The energy of the path's end less that of the surface before the step. The path's end may not be the adsorbed product's lowest form.", "eV": {"r²SCAN+rVV10": 0.94, "rev-vdW-DF2": 0.81, "RPBE": 0.6}, "agreement": "The slab's 2 methods with dispersion agree on the sign, and span 0.13 eV, or 14% of r²SCAN+rVV10's value. RPBE, without dispersion, has the same sign as r²SCAN+rVV10.", "zero_point_term_to_add_eV": {"r²SCAN+rVV10": -0.01}}, {"quantity": "desorption energy of what leaves", "definition": "The energy of the products apart less that of the path's end. It includes the surface's relaxation afterwards, and no barrier to it was searched for. The path's end may not be the adsorbed product's lowest form.", "eV": {"r²SCAN+rVV10": 3.56, "rev-vdW-DF2": 3.14, "RPBE": 1.89}, "agreement": "The slab's 2 methods with dispersion agree on the sign, and span 0.42 eV, or 12% of r²SCAN+rVV10's value. RPBE, without dispersion, has the same sign as r²SCAN+rVV10.", "zero_point_term_to_add_eV": {"r²SCAN+rVV10": -0.03}}, {"quantity": "reaction energy to the lowest adsorbed product found", "definition": "The energy of the lowest adsorbed product found, less that of the surface before the step. It came from a later check, which compared the minima that DFT had already met with any new ones that a learned potential proposed and DFT relaxed. No path to it is given. In it the adatom is on 3 terrace atoms, and has O at 1.70 Å (clear of the terrace), O at 1.79 Å (on 1 terrace atom) and O at 1.79 Å (on 1 terrace atom).", "eV": {"r²SCAN+rVV10": 0.5, "rev-vdW-DF2": 0.4, "RPBE": 0.2}, "agreement": "The slab's 2 methods with dispersion agree on the sign, and span 0.10 eV, or 20% of r²SCAN+rVV10's value. RPBE, without dispersion, has the same sign as r²SCAN+rVV10."}, {"quantity": "desorption energy from the lowest adsorbed product found", "definition": "The energy of the products apart less that of this adsorbed product. No barrier to it was searched for.", "eV": {"r²SCAN+rVV10": 4.0, "rev-vdW-DF2": 3.56, "RPBE": 2.3}, "agreement": "The slab's 2 methods with dispersion agree on the sign, and span 0.44 eV, or 11% of r²SCAN+rVV10's value. RPBE, without dispersion, has the same sign as r²SCAN+rVV10."}], "rate_constants": {"about": "log₁₀ of rates in s⁻¹ over one saddle at one site, by harmonic transition-state theory. Each takes its method's energies, and r²SCAN+rVV10's quantum vibrations of the atoms that the zero-point terms cover, with those under 50 cm⁻¹ raised to that. The spread is that of the methods with dispersion. It isn't the whole error, since tunnelling, other paths, anharmonic motion and the other atoms' entropy are left out. None is given where a barrier is too low for the theory, or from a molecule that the method binds by under 3kT. They haven't been checked against measurements, and aren't rates of growth or etching.", "tables": [{"of": "From the surface before the step over the saddle. The products lie above this saddle, so the whole step can be far slower.", "rates": [{"celsius": 25, "log10_per_second": {"r²SCAN+rVV10": -10.9, "rev-vdW-DF2": -8.5, "RPBE": -8.3}, "spread_in_decades": 2.4}, {"celsius": 250, "log10_per_second": {"r²SCAN+rVV10": -0.6, "rev-vdW-DF2": 0.8, "RPBE": 0.9}, "spread_in_decades": 1.4}, {"celsius": 600, "log10_per_second": {"r²SCAN+rVV10": 4.9, "rev-vdW-DF2": 5.7, "RPBE": 5.8}, "spread_in_decades": 0.8}]}, {"of": "Backwards from the path's end over the saddle.", "rates": [{"celsius": 25, "log10_per_second": {"r²SCAN+rVV10": 4.4, "rev-vdW-DF2": 4.7, "RPBE": 1.4}, "spread_in_decades": 0.3}, {"celsius": 250, "log10_per_second": {"r²SCAN+rVV10": 7.9, "rev-vdW-DF2": 8.1, "RPBE": 6.2}, "spread_in_decades": 0.2}, {"celsius": 600, "log10_per_second": {"r²SCAN+rVV10": 9.8, "rev-vdW-DF2": 9.9, "RPBE": 8.8}, "spread_in_decades": 0.1}]}]}, "notes": ["In the surface after the step the other adsorbed O atoms are in the lowest arrangement that was relaxed for this record, so the energies to the gas include their rearranging."], "states": {"about": "All of these are r²SCAN+rVV10's, unless a key names another method. An atom's number is its place in the cell, and a bonded neighbour is any atom within about 1.3 times the sum of the covalent radii, which at a saddle can be a mere contact. Energies count from the surface before the step, with any arriving gas far away. An imaginary wavenumber is from DFT's curvature along a direction that the optimiser's model gave, so its size is a lower limit. Atoms' moments are Hirshfeld's. Where a molecule has no bound empty level, its LUMO is a state of its box. A d band's centre is taken from 10 eV below the Fermi level to 5 eV above. The dipole is the whole cell's, and is positive where its positive end is on top.", "in_order": [{"state": "the surface before the step", "is": "a minimum", "energy_eV": 0.0, "lengths_Å": {"Re65–O70": 4.35, "Re63–O70": 2.02, "Re62–O70": 2.01}, "bonded_neighbours_Å": {"Re62": "O70 2.01, O71 2.01, 9 Re at 2.65 to 2.84", "Re63": "O76 2.02, O70 2.02, 9 Re at 2.66 to 2.84", "Re65": "O66 1.70, O67 1.81, Re59 2.52, Re55 2.52, Re54 2.82", "O70": "Re58 1.99, Re62 2.01, Re63 2.02"}, "bader_charges_e": {"Re62": 0.65, "Re63": 0.6, "Re65": 1.29, "O70": -1.0}, "work_function_eV": 6.25, "d_band_centres_from_the_fermi_level_eV": {"Re62": -0.94, "Re63": -0.9, "Re65": -1.13}, "dipole_e_Å": -0.55}, {"state": "the path's start", "is": "a minimum", "energy_eV": 0.78, "lengths_Å": {"Re65–O70": 3.22, "Re63–O70": 2.03, "Re62–O70": 1.99}, "other_bonds_since_the_reactants": "Re58–Re65 formed, and Re55–Re65 parted"}, {"state": "the saddle", "is": "a saddle", "energy_eV": 1.43, "lengths_Å": {"Re65–O70": 2.4, "Re63–O70": 2.06, "Re62–O70": 2.13}, "angles_deg": {"Re63–O70–Re65": 97, "Re62–O70–Re65": 152}, "imaginary_wavenumber_per_cm": 122, "bonded_neighbours_Å": {"Re62": "O71 2.02, O70 2.13, 9 Re at 2.65 to 2.85", "Re63": "O76 2.02, O70 2.06, 9 Re at 2.67 to 2.86", "Re65": "O66 1.71, O67 1.77, O70 2.40, Re59 2.49, Re58 2.63, Re54 2.96", "O70": "Re63 2.06, Re58 2.06, Re62 2.13, Re65 2.40"}, "bader_charges_e": {"Re62": 0.56, "Re63": 0.6, "Re65": 1.62, "O70": -1.04}, "work_function_eV": 6.15, "dipole_e_Å": -0.49, "other_bonds_since_the_reactants": "Re58–Re65 formed, and Re55–Re65 parted"}, {"state": "the path's end", "is": "a minimum", "energy_eV": 0.94, "lengths_Å": {"Re65–O70": 1.77, "Re63–O70": 3.1, "Re62–O70": 3.51}, "bonded_neighbours_Å": {"Re62": "O71 1.99, 9 Re at 2.63 to 2.83", "Re63": "O76 2.00, 9 Re at 2.62 to 2.85", "Re65": "O66 1.70, O70 1.77, O67 1.80, Re59 2.51, Re54 2.88, Re58 2.93", "O70": "Re65 1.77, Re58 2.24"}, "bader_charges_e": {"Re62": 0.37, "Re63": 0.38, "Re65": 1.96, "O70": -0.93}, "work_function_eV": 6.17, "dipole_e_Å": -0.51, "other_bonds_since_the_reactants": "Re58–Re65 formed, and Re55–Re65 parted"}, {"state": "the surface after the step", "is": "a minimum", "bonded_neighbours_Å": {"Re62": "O71 2.00, 9 Re at 2.64 to 2.83", "Re63": "O76 2.01, 9 Re at 2.63 to 2.83"}, "bader_charges_e": {"Re62": 0.32, "Re63": 0.32}, "work_function_eV": 5.58, "dipole_e_Å": -0.15}, {"state": "the leaving gas", "is": "a molecule of ReO₃", "lengths_Å": {"Re65–O70": 1.7}, "bonded_neighbours_Å": {"Re65": "O66 1.70, O70 1.70, O67 1.70", "O70": "Re65 1.70"}, "bader_charges_e": {"Re65": 2.41, "O70": -0.8}, "moments_muB": {"molecule": 1.0, "Re65": 0.94}, "homo_lumo_gap_eV": {"r²SCAN+rVV10": 2.31}}]}, "structures": {"about": "Positions in Å of the reacting groups and the atoms that hold them, with the vacuum along +z. The minima and saddles are r²SCAN+rVV10's. The slab is periodic in its plane, so two bonded atoms may be printed a cell apart.", "the path's start": "Re54 2.71 3.13 12.56; Re58 5.46 3.21 12.77; Re59 4.15 5.60 12.60; Re62 8.25 3.12 12.66; Re63 6.82 5.58 12.66; Re65 3.87 4.44 14.74; O66 5.01 4.89 15.92; O67 2.70 3.09 14.69; O70 6.94 3.97 13.89", "the saddle": "Re54 2.75 3.18 12.65; Re58 5.50 3.16 12.58; Re59 4.12 5.59 12.64; Re62 8.23 3.13 12.67; Re63 6.82 5.58 12.65; Re65 4.53 4.30 14.73; O66 5.07 5.37 15.95; O67 3.02 3.38 14.84; O70 6.78 4.00 13.96", "the path's end": "Re54 2.73 3.16 12.67; Re58 5.56 3.23 12.73; Re59 4.12 5.59 12.59; Re62 8.23 3.14 12.60; Re63 6.83 5.55 12.57; Re65 4.01 4.52 14.86; O66 3.70 5.74 16.00; O67 2.75 3.23 14.77; O70 5.65 3.85 14.88"}, "run_times": ["search for an adatom's site with the learned potential PET-MAD and D3(BJ), 2 runs (76 atoms): 494 to 509 s each on 16 vCPUs (AMD EPYC).", "r²SCAN+rVV10 relaxation, with the learned potential PET-MAD choosing the steps, 13 runs (72 to 76 atoms): 195 to 472 s each on 16 vCPUs (AMD EPYC, AMD EPYC 9755, Intel Xeon, Intel Xeon 6975P-C).", "r²SCAN+rVV10 single point, with a search for lower electronic states, 16 runs (72 to 76 atoms): 406 to 1,639 s each on 16 vCPUs (AMD EPYC, AMD EPYC 9755, Intel Xeon, Intel Xeon Platinum 8488C).", "r²SCAN+rVV10 relaxations of a molecule in the DFT code, from several shapes and spins (4 atoms): 913 s on 8 vCPUs (Intel Xeon).", "starts for a second search with the learned potential PET-MAD and D3(BJ), 2 runs (76 atoms): 437 to 443 s each on 8 vCPUs (AMD EPYC).", "searches for saddles and their ends with a learned potential, and not DFT, 7 runs (76 atoms): 17 to 113 s each on one shared H100.", "single points on a second search's paths with the learned potential PET-MAD and D3(BJ), 2 runs (76 atoms): 85 to 92 s each on 4 vCPUs (AMD EPYC).", "search for the step's paths with the learned potential PET-MAD and D3(BJ), 2 runs (76 atoms): 1,679 to 2,839 s each on 16 vCPUs (AMD EPYC).", "r²SCAN+rVV10 search for saddles and their ends in the DFT code, with the learned potential PET-MAD choosing the steps (76 atoms): 22,526 s on 16 vCPUs (AMD EPYC 9755).", "relaxations with the learned potential PET-MAD and D3(BJ) (72 atoms): 394 s on 8 vCPUs (AMD EPYC).", "r²SCAN+rVV10 relaxation of a molecule in the DFT code, with the learned potential PET-MAD choosing the steps, 2 runs (4 atoms): 47 to 144 s each on 8 vCPUs (AMD EPYC, Intel Xeon).", "r²SCAN+rVV10 single point of a molecule in the DFT code, with a search for lower electronic states, 2 runs (4 atoms): 41 s each on 8 vCPUs (AMD EPYC, Intel Xeon).", "rev-vdW-DF2 single point of a molecule in the DFT code, with a search for lower electronic states (4 atoms): 34 s on 8 vCPUs (AMD EPYC).", "RPBE single point of a molecule in the DFT code, with a search for lower electronic states (4 atoms): 24 s on 8 vCPUs (AMD EPYC).", "rev-vdW-DF2 single point, with a search for lower electronic states, 2 runs (76 atoms): 627 to 645 s each on 16 vCPUs (AMD EPYC 9755).", "RPBE single point, with a search for lower electronic states, 2 runs (76 atoms): 529 to 577 s each on 16 vCPUs (AMD EPYC 9755).", "rev-vdW-DF2 single points on 3 structures in the DFT code, with a search for lower electronic states (76 atoms): 1,883 s on 16 vCPUs (AMD EPYC 9755).", "RPBE single points on 3 structures in the DFT code, with a search for lower electronic states (76 atoms): 1,609 s on 16 vCPUs (AMD EPYC 9755).", "r²SCAN+rVV10 force constants by finite differences in the DFT code, 4 runs (72 to 76 atoms): 1,651 to 3,365 s each on 16 vCPUs (AMD EPYC, AMD EPYC 9755).", "r²SCAN+rVV10 force constants by finite differences in the DFT code (4 atoms): 200 s on 8 vCPUs (AMD EPYC).", "search for paths from an adatom's other sides with the learned potential PET-MAD and D3(BJ) (76 atoms): 1,340 s on 16 vCPUs (AMD EPYC).", "relaxations with a learned potential, and not DFT (76 atoms): 1 s on one shared H100.", "r²SCAN+rVV10 rough relaxation of a proposed saddle across its mode in the DFT code, with the learned potential PET-MAD choosing the steps (76 atoms): 277 s on 16 vCPUs (AMD EPYC 9755)."]}